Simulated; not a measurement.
{"formula": "Ba(BrO3)2", "space_group": "C2/c", "property": "relaxed structure and formation energy", "method": {"name": "r²SCAN", "program": "dft", "known_error": "On oxides and halides in our tests, it missed measured formation enthalpies by 0.07 eV per atom and volumes by 1% on average. Its competing phases and elements may have used any of our builds. Put on one zero, their energies agreed within 0.13 meV per atom in nine of ten, but about one magnetic run in fifty ended in another state."}, "notes": ["A learned potential took the relaxation's first steps, and DFT finished it. No distortion of lower symmetry was looked for, except any that an order of spins or orbitals brings, so the crystal may be unstable against one.", "The hull is built from a list of measured and predicted phases of these elements, in the same method. Most of those were relaxed by a learned potential and then loosely by DFT, which in a few left the potential's cell as it was.", "A label such as O1 counts that element's sites, in the structure's order.", "The formation energy is relative to bcc Ba, solid Br₂ and O₂ molecules.", "The gap in r²SCAN is typically 20 to 30% too narrow, by our tests."], "structure": {"cell": {"a": 12.352, "b": 7.994, "c": 8.582, "beta": 129.47}, "sites": [["Ba", "4e", 0, 0.1473, 0.25], ["Br", "8f", 0.1908, 0.4864, 0.6863], ["O", "8f", 0.0975, 0.3397, 0.087], ["O", "8f", 0.1435, 0.052, 0.6505], ["O", "8f", 0.1894, 0.4055, 0.5059]], "relaxed_in": "r²SCAN", "before_relaxation": {"source": "a measured one from the Crystallography Open Database", "space_group": "C2/c", "cell": {"a": 12.383, "b": 7.902, "c": 8.58, "beta": 129.53}, "sites": [["Ba", "4e", 0, 0.144, 0.25], ["Br", "8f", 0.1914, 0.4893, 0.6843], ["O", "8f", 0.098, 0.335, 0.086], ["O", "8f", 0.1432, 0.054, 0.6524], ["O", "8f", 0.1889, 0.409, 0.5049]]}}, "values": {"formation_energy_eV_per_atom": -0.749, "energy_above_hull_meV_per_atom": 119, "cohesive_energy_eV_per_atom": 3.16, "band_gap_eV": 4.88, "gap_is_direct": true, "least_direct_gap_eV": 4.88, "density_g_per_cm3": 3.99, "volume_Å3_per_atom": 18.17, "magnetic_order": "none", "dimensions_of_bonding": 3, "is_polar": false, "nearest_neighbours_Å": {"Br–O": 1.65, "Ba–O": 2.79}, "neighbours": {"Ba": "10 O at 2.79 to 3.01 Å", "Br": "3 O (1 at 1.65 and 2 at 1.67 Å) [BrO₃ trigonal pyramid]", "O1": "1 Br at 1.65 Å and 1 Ba at 2.81 Å", "O2": "1 Br at 1.67 Å and 2 Ba at 2.79 and 2.89 Å", "O3": "1 Br at 1.67 Å and 2 Ba at 2.83 and 3.01 Å"}, "lowest_mixture_of_other_formulas": [{"formula": "O2", "space_group": "C2/m", "share_of_atoms": 0.667, "formation_energy_eV_per_atom": -0.028, "structure_is_from": "the Materials Project"}, {"formula": "BaBr2", "space_group": "Pnma", "share_of_atoms": 0.333, "formation_energy_eV_per_atom": -2.547, "structure_is_from": "the Materials Project"}], "energy_above_that_mixture_meV_per_atom": 119}, "measured": ["Measured at an unlisted temperature: a = 12.383 Å, b = 7.902 Å, c = 8.580 Å and β = 129.53° (Zeitschrift für Naturforschung B 45, 587, 1990; COD 7222997). The relaxed volume is 1.0% larger. In the measured cell, the relaxed fractional coordinates put every atom within 0.04 Å of its measured place.", "Measured: formation enthalpy -752.7 kJ/mol (compiled standard thermochemical table).", "Measured: volume 17.99 Å³/atom (diffraction)."], "notes_on_the_results": {"notes": ["Through its 10 O, Ba shares edges with 4 Ba and 2 Br, and corners with 6 Br. Through its 3 O, Br shares an edge with 1 Ba, and corners with 3 Ba.", "Another structure of this formula, one from the Materials Project in space group Fdd2, lies 12 meV per atom above the crystal.", "The relaxed crystal is itself among the listed phases, one from the Materials Project, and the Materials Project or the COD lists a sample in its space group.", "No moments survive from a start with parallel spins.", "The band gap is direct, at a point near k = (0.64, 0, −0.04). The valence bands are as high at a point near k = (0.37, 0, 0.02), to within 0.01 eV. Here k is in the reciprocal axes of the conventional cell."]}, "run_times": {"relaxation_and_ground_state": ["r²SCAN single point (18 atoms, 3×3×3 k-mesh, spin-polarised): 16 s on 4 vCPUs (AMD EPYC).", "r²SCAN single point (18 atoms, 5×5×5 k-mesh): 7 s on 16 vCPUs (AMD EPYC).", "r²SCAN relaxation (18 atoms, 3×3×3 k-mesh, 7 steps): 9 s on 16 vCPUs (AMD EPYC).", "r²SCAN single point with band energies, 2 runs (18 atoms, 3×3×3 k-mesh): 9 s (bands at 32 k-points) and 11 s (bands at 77 k-points) on 16 vCPUs (AMD EPYC).", "Together these used 11 vCPU-minutes."]}}